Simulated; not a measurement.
{"formula": "Sr2MgCu4Sn3", "space_group": "P-4m2", "property": "Mössbauer parameters", "of": {"nucleus": "119Sn"}, "method": {"name": "r²SCAN", "program": "dft", "known_error": "In our tests its isomer shifts missed 27 measured ones by 0.12 mm/s on average, and its splittings were typically a quarter off, and too large for tin(II)."}, "notes": ["The parameters are for atoms at rest. Velocities are for the γ ray of 23.87 keV. The splitting has the sign of eQVzz, for the excited level's tabulated quadrupole moment Q of −132 mb (Stone, IAEA, INDC(NDS)-0833, 2021). A site's number counts its element's sites in the structure's order.", "The isomer shift is against CaSnO₃ or SnO₂, from the density at the nucleus by a straight line that is fitted to the measured shifts of 27 sites. How well it ranks similar crystals hasn't been tested.", "Spin–orbit coupling is left out, which can move the gradients at and beside Sn. In our tests it moved some heavy elements' by next to nothing, and Bi's in Bi₂Se₃ by over half."], "structure": {"cell": {"a": 4.512, "c": 10.721}, "sites": [["Sr", "2g", 0, 0.5, 0.2624], ["Mg", "1a", 0, 0, 0], ["Cu", "1c", 0.5, 0.5, 0.5], ["Cu", "1d", 0, 0, 0.5], ["Cu", "2g", 0, 0.5, 0.8678], ["Sn", "1b", 0.5, 0.5, 0], ["Sn", "2g", 0, 0.5, 0.6263]], "relaxed_in": "r²SCAN", "starting_structure": "a calculated one from the Alexandria database"}, "values": {"sites": {"Sn1": {"isomer_shift_mm_per_s": 1.72, "quadrupole_splitting_mm_per_s": 0.07, "Vzz_1e21_V_per_m2": -0.8, "asymmetry": 0, "Vzz_axis": "along c"}, "Sn2": {"isomer_shift_mm_per_s": 1.84, "quadrupole_splitting_mm_per_s": -0.33, "Vzz_1e21_V_per_m2": 3.89, "asymmetry": 0.3, "Vzz_axis": "along c (towards a neighbouring Cu)"}}, "mean_isomer_shift_mm_per_s": 1.8}, "ground_state": {"method": "r²SCAN", "program": "dft", "energy_above_hull_meV_per_atom": 56, "magnetic_order": "none"}, "notes_on_the_results": {"notes": ["At Sn1, a coarser mesh of k-points changes the quadrupole splitting by 0.01 mm/s.", "By Löwdin's projections, Sn1's valence shell holds 1.49 s and 3.58 p electrons, of which the p orbital along the axis of Vzz holds 1.13 electrons, and the two across it 1.22 each on average; Sn2's valence shell holds 1.43 s and 3.28 p electrons, of which the p orbital along the axis of Vzz holds 1.05 electrons, and the two across it 1.12 each on average. These counts move charge from anions to cations, so they compare only between sites with like neighbours, and to about 0.03 electron. In our tests an imbalance of under 0.2 electron followed the gradient poorly. In a few test crystals an s electron was worth about +3.6 mm/s of shift, and a p electron −0.4."]}, "run_times": {"this_property": ["r²SCAN single point with electric field gradients (10 atoms, 1,800 k-points): 35 s on 16 vCPUs (AMD EPYC).", "r²SCAN single point with electric field gradients (10 atoms, 800 k-points): 70 s on 4 vCPUs (AMD EPYC).", "r²SCAN single point (10 atoms, 384 k-points): 48 s on 4 vCPUs (AMD EPYC).", "Together these used 17 vCPU-minutes."]}}